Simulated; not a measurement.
{"formula": "Y4Ru3Cu", "space_group": "P4/mmm", "property": "relaxed structure and formation energy", "method": {"name": "r²SCAN", "program": "our DFT code", "known_error": "On alloys and other crystals with few anions or none in our tests, it missed measured formation enthalpies by 0.05 eV per atom and volumes by 1.5% on average. Its competing phases and elements may have used any of our builds. Put on one zero, their energies agreed within 0.13 meV per atom in nine of ten, but about one magnetic run in fifty ended in another state."}, "notes": ["A learned potential took the relaxation's first steps, and DFT finished it. No distortion of lower symmetry was looked for, except any that an order of spins or orbitals brings, so the crystal may be unstable against one.", "The hull is built from a list of measured and predicted phases of these elements, in the same method. Most of those were relaxed by a learned potential and then loosely by DFT, which in a few left the potential's cell as it was.", "In our tests the cohesive energies of 22 transition metals missed by 0.4 eV per atom on average, and a compound carries its elements' errors in proportion.", "The states at the Fermi level are averaged over about 0.1 eV.", "A label such as Ru1 counts that element's sites, in the structure's order.", "The formation energy is relative to hcp Y (ferromagnetic in r²SCAN, unlike the real metal; the moments lower that metal by about 40 meV per Y atom), hcp Ru and fcc Cu.", "Our list of phases has no other structure of this formula, so none was compared."], "values": {"formation_energy_eV_per_atom": -0.329, "energy_above_hull_meV_per_atom": 0, "cohesive_energy_eV_per_atom": 5.24, "band_gap_eV": 0.0, "states_at_fermi_level_per_eV_per_atom": 0.42, "unenhanced_sommerfeld_coefficient_mJ_per_K2_per_mol_of_atoms": 0.99, "density_g_per_cm3": 7.58, "volume_Å3_per_atom": 19.77, "magnetic_order": "none", "dimensions_of_bonding": 3, "is_polar": false, "nearest_neighbours_Å": {"Y–Ru": 2.93, "Y–Cu": 2.97}, "neighbours": {"Y": "6 Ru (4 at 2.93 and 2 at 2.97 Å), 2 Cu at 2.97 Å and 6 Y (1 at 3.34, 4 at 3.41 and 1 at 3.46 Å)", "Ru1": "8 Y at 2.93 Å and 6 Ru (2 at 3.40 and 4 at 3.41 Å)", "Ru2": "8 Y at 2.97 Å, 2 Ru at 3.40 Å and 4 Cu at 3.41 Å", "Ru3": "8 Y at 2.93 Å, 2 Cu at 3.40 Å and 4 Ru at 3.41 Å", "Cu": "8 Y at 2.97 Å and 6 Ru (2 at 3.40 and 4 at 3.41 Å)"}, "lowest_mixture_of_other_formulas": [{"formula": "Y2RuCu", "space_group": "P4/mmm", "share_of_atoms": 0.5, "formation_energy_eV_per_atom": -0.316, "structure_is_from": "OQMD"}, {"formula": "Y3Ru2", "space_group": "I4/mmm", "share_of_atoms": 0.312, "formation_energy_eV_per_atom": -0.331, "structure_is_by_analogy": true}, {"formula": "YRu2", "space_group": "P6_3/mmc", "share_of_atoms": 0.188, "formation_energy_eV_per_atom": -0.314, "structure_is_from": "the Materials Project"}], "energy_above_that_mixture_meV_per_atom": -9}, "structure": {"cell": {"a": 4.821, "c": 6.806}, "sites": [["Y", "4i", 0, 0.5, 0.2454], ["Ru", "1a", 0, 0, 0], ["Ru", "1b", 0, 0, 0.5], ["Ru", "1c", 0.5, 0.5, 0], ["Cu", "1d", 0.5, 0.5, 0.5]], "relaxed_in": "r²SCAN", "before_relaxation": {"source": "a calculated one from the Alexandria database", "space_group": "P4/mmm", "cell": {"a": 4.851, "c": 6.861}, "sites": [["Y", "4i", 0, 0.5, 0.2448], ["Ru", "1a", 0, 0, 0], ["Ru", "1b", 0, 0, 0.5], ["Ru", "1c", 0.5, 0.5, 0], ["Cu", "1d", 0.5, 0.5, 0.5]]}}, "repeats": [{"of": "relaxation and ground state", "report": ["VASP relaxed Y₄Ru₃Cu again in r²SCAN, from our DFT code's structure but with its own starting spins, with VASP's own PAW files and energies of the elements. Our DFT code's values are in brackets.", "It has space group P4/mmm, with a = 4.817 Å (4.821 Å), c = 6.823 Å (6.806 Å), and no atom shifted by more than 0.001 Å within the cell.", "Formation energy: −0.326 eV per atom (−0.329).", "Volume: 19.79 Å³ per atom (19.77).", "Gap: 0.00 eV (0.00)."], "run_times": {"this_calculation": ["The learned potential PET-OMat, finite-difference Hessian to precondition DFT's relaxation, 2 runs (8 atoms): 7 to 10 s each on 4 vCPUs (AMD EPYC)."]}}], "notes_on_the_results": {"notes": ["The relaxed crystal is itself among the listed phases, one from Alexandria.", "No lower state came from starting with parallel or opposed spins."]}, "run_times": {"relaxation_and_ground_state": ["The learned potential PET-MAD, first guess at the structure, which DFT may not use (8 atoms): 13 s on 4 vCPUs (AMD EPYC).", "Our DFT code, r²SCAN single point, 12 runs: from 6 s (8 atoms, 192 k-points, light settings) to 95 s (16 atoms, 96 k-points, spin-polarised, light settings) on 4 vCPUs, summing to 5.2 min.", "Our DFT code, r²SCAN relaxation, 2 runs (8 atoms): 21 s (256 k-points, 5 steps) and 22 s (500 k-points, 4 steps) on 4 vCPUs (Intel Xeon).", "Our DFT code, r²SCAN single point with band energies (8 atoms, 256 k-points, bands at 149 k-points): 19 s on 4 vCPUs (Intel Xeon 6975P-C).", "Together these used 26 vCPU-minutes."]}}